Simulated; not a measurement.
{"formula": "La4RuIr", "space_group": "C2/c", "property": "orbital make-up of the electronic states", "method": {"name": "r²SCAN, with Löwdin's projections of the states", "program": "our DFT code", "known_error": "In our tests on 61 crystals, our DFT code and VASP agreed within 0.05 eV on a centre and 1 point on a share nine times in ten, but another choice of orbitals often changes a share by 10 to 60% of itself, and typically moves a centre by 0.1 eV, or by 0.3 for an early metal's d and 0.7 for a metal's p."}, "notes": ["Our DFT code projects the states on free atoms' orbitals, made orthogonal by Löwdin's method, and our own script averages over energy, so counts and shares are approximate.", "A shell's centre is the mean energy of the middle 80% of its filled states, over all its element's atoms, and its marks are the means around their 10% and 90% points. Its count includes its share of the bonds, so a formally empty shell has one too.", "Energies are from the Fermi level, and states are counted down to −12 eV, or −17 for La 5d. A shell may have gaps between its marks, so its centre is a mean and needn't be a level. Weight in a distant band can pull a mark far out, and the centre too.", "Densities of states are of both spins, and are converged to about 5%, except beside narrow peaks and in dips. Those at the Fermi level are averaged over about 0.1 eV, so beside a steep edge they take in its tail.", "The rest of the states lies in shells that aren't named, such as most elements' outer s, or in no orbital, as between the atoms. Most metals' empty p shells aren't projected on, so their neighbours' counts and shares take in part of that weight.", "The d shell of La is wide enough to take in part of the neighbours' states, so its weight in the filled states and at the Fermi level can be too high.", "The f shell of La is empty in the free atom, so its count is mixed in from other states, and its weight in the filled states and at the Fermi level depends much on the projection.", "These states are calculated without spin–orbit coupling, which would split Ir 5d."], "caution": "The crystal's structure or ground state is in some doubt; see the notes after the results.", "values": {"filled_shells": {"La 5d": {"electrons_per_atom": 2.1, "centre_eV": -1.97, "lower_mark_eV": -3.4, "upper_mark_eV": -0.3}, "La 4f": {"electrons_per_atom": 0.2, "centre_eV": -2.04, "lower_mark_eV": -3.1, "upper_mark_eV": -0.4}, "Ru 4d": {"electrons_per_atom": 7.4, "centre_eV": -2.24, "lower_mark_eV": -3.0, "upper_mark_eV": -1.6}, "Ir 5d": {"electrons_per_atom": 8.0, "centre_eV": -2.83, "lower_mark_eV": -3.3, "upper_mark_eV": -2.0}}, "states_at_the_fermi_level_per_eV_per_atom": 0.81, "mean_states_per_eV_per_atom_in_ranges_from_the_fermi_level": {"−1.5 to 0 eV": 0.62, "−0.3 to 0 eV": 0.56, "0 to 0.3 eV": 0.92, "0 to 1.5 eV": 1.16}, "shares_at_the_fermi_level_percent": {"La 5d": 68, "La 4f": 6, "Ru 4d": 5, "Ir 5d": 3, "the rest": 17}, "states_at_the_fermi_level_per_eV_per_atom_of_its_element": {"La 5d": 0.83, "La 4f": 0.077, "Ru 4d": 0.25, "Ir 5d": 0.14}}, "structure": {"cell": {"a": 8.614, "b": 15.465, "c": 7.082, "beta": 127.27}, "sites": [["La", "8f", 0.2334, 0.1978, 0.2338], ["La", "8f", 0.2468, 0.4505, 0.2513], ["Ru", "4e", 0, 0.0983, 0.25], ["Ir", "4e", 0, 0.5859, 0.25]], "relaxed_in": "r²SCAN", "starting_structure": "a calculated one from the Alexandria database"}, "ground_state": {"method": "r²SCAN", "program": "our DFT code", "energy_above_hull_meV_per_atom": 28, "magnetic_order": "none"}, "notes_on_the_results": {"notes": ["Within 1.5 eV of the Fermi level the density of states, per eV and atom and averaged over about 0.1 eV, is highest (1.45) at +0.75 eV. Within 1.5 eV of the Fermi level it is lowest (0.40) at −0.25 eV.", "The remaining notes are on the crystal's structure and ground state.", "Another structure of this formula, one from Alexandria in space group Cmmm, lies 9 meV per atom below the crystal."]}, "run_times": {"this_property": ["Our DFT code, r²SCAN single point with density of states (12 atoms, 6×6×6 k-mesh, 11×11×11 k-mesh for the density of states): 62 s on 16 vCPUs (AMD EPYC)."]}}